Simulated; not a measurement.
{"formula": "RbDy2Cl7", "space_group": "Pnma", "property": "electric field gradients and quadrupole couplings", "method": {"name": "r²SCAN+rVV10", "program": "our DFT code", "known_error": "In our tests on 74 crystals, 83 quadrupole couplings of various elements lay typically 10% from the measured ones, and within 25% four times in five, though small ones can be far off."}, "notes": ["The gradients are for atoms at rest. Vzz is the tensor's principal value of largest size. A coupling is the size of eQVzz/h, for the isotope's tabulated quadrupole moment Q (Stone, IAEA, INDC(NDS)-0833, 2021). A site's number counts its element's sites in the structure's order.", "Any hyperfine field from the 4f moments of Dy is left out.", "The remaining notes are on the crystal's structure and ground state.", "Dy is calculated as trivalent, with its 4f electrons held in the core, so their moment and levels are left out. Its PAW file is pslibrary's, regenerated with an added f projector that was set by agreement with VASP.", "The gap in r²SCAN+rVV10 is usually too narrow, but the 4f levels that are left out, above all Pr's and Tb's, can really lie inside a wide gap, and make the real one narrower still."], "caution": "Some of these results are doubtful; see the notes after them.", "values": {"sites": {"Rb": {"Vzz_1e21_V_per_m2": 2.34, "asymmetry": 0.04, "isotope": "87Rb", "quadrupole_coupling_size_MHz": 7.54, "highest_NQR_line_MHz": 3.77}, "Dy1": {"Vzz_1e21_V_per_m2": null}, "Dy2": {"Vzz_1e21_V_per_m2": null}, "Cl1": {"Vzz_1e21_V_per_m2": -4.65, "asymmetry": 0.17, "Vzz_axis": "along b", "isotope": "35Cl", "quadrupole_coupling_size_MHz": 9.18, "highest_NQR_line_MHz": 4.61}, "Cl2": {"Vzz_1e21_V_per_m2": 4.05, "asymmetry": 0.76, "Vzz_axis": "at 39° to its shortest bond (to Dy)", "isotope": "35Cl", "quadrupole_coupling_size_MHz": 8.0, "highest_NQR_line_MHz": 4.37}, "Cl3": {"Vzz_1e21_V_per_m2": 3.66, "asymmetry": 0.69, "Vzz_axis": "at 35° to its shortest bond (to Dy)", "isotope": "35Cl", "quadrupole_coupling_size_MHz": 7.23, "highest_NQR_line_MHz": 3.9}, "Cl4": {"Vzz_1e21_V_per_m2": -3.8, "asymmetry": 0.26, "Vzz_axis": "at 90° to its shortest bond (to Dy)", "isotope": "35Cl", "quadrupole_coupling_size_MHz": 7.51, "highest_NQR_line_MHz": 3.8}}}, "structure": {"cell": {"a": 12.595, "b": 6.89, "c": 12.582}, "sites": [["Rb", "4c", 0.0488, 0.25, 0.1914], ["Dy", "4c", 0.2339, 0.25, 0.5366], ["Dy", "4c", 0.2496, 0.25, 0.8391], ["Cl", "4c", 0.3992, 0.25, 0.684], ["Cl", "8d", 0.1137, 0.0096, 0.4177], ["Cl", "8d", 0.1285, 0.0095, 0.9575], ["Cl", "8d", 0.1722, 0.0038, 0.6901]], "relaxed_in": "r²SCAN+rVV10", "starting_structure": "a measured one from the Crystallography Open Database"}, "ground_state": {"method": "r²SCAN+rVV10", "program": "our DFT code", "energy_above_hull_meV_per_atom": 0, "magnetic_order_without_4f_moments": "none"}, "notes_on_the_results": {"notes": ["In 10²¹ V/m², Vzz comes out as +6.11 (asymmetry 0.92) at Dy1 and +4.76 (asymmetry 0.69) at Dy2. That isn't given as a value, since the 4f electrons are frozen as a round shell, which leaves out their own gradient.", "By Löwdin's projections, Cl1's p orbital along the axis of Vzz holds 1.91 electrons, and the two across it 1.80 each on average; Cl2's p orbital along the axis of Vzz holds 1.76 electrons, and the two across it 1.85 each on average; Cl4's p orbital along the axis of Vzz holds 1.89 electrons, and the two across it 1.80 each on average. These counts move charge from anions to cations, so they compare only between sites with like neighbours, and to about 0.03 electron. In our tests an imbalance of under 0.2 electron followed the gradient poorly.", "Where the asymmetry is near 1, Vzz's sign and axis say little."]}, "run_times": {"this_property": ["Our DFT code, r²SCAN+rVV10 single point with electric field gradients (40 atoms, 54 k-points): 37 s on 16 vCPUs (AMD EPYC).", "Our DFT code, r²SCAN+rVV10 single point (40 atoms, 54 k-points): 50 s on 16 vCPUs (AMD EPYC).", "Together these used 23 vCPU-minutes."]}}